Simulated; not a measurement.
{"formula": "MgPd", "space_group": "Pm-3m", "property": "relaxed structure and formation energy", "method": {"name": "r²SCAN", "program": "dft", "known_error": "On alloys and other crystals with few anions or none in our tests, it missed measured formation enthalpies by 0.05 eV per atom and volumes by 1.5% on average."}, "notes": ["A learned potential took the relaxation's first steps, and DFT finished it. No distortion of lower symmetry was looked for, except any that an order of spins or orbitals brings, so the crystal may be unstable against one.", "The hull is built from a list of measured and predicted phases of these elements, in the same method. Most of those were relaxed by a learned potential and then loosely by DFT, which in a few left the potential's cell as it was.", "In our tests the cohesive energies of 22 transition metals missed by 0.4 eV per atom on average, and a compound carries its elements' errors in proportion.", "The states at the Fermi level are averaged over about 0.1 eV."], "caution": "Some of these results are doubtful; see the notes after them.", "structure": {"cell": {"a": 3.155}, "sites": [["Mg", "1a", 0, 0, 0], ["Pd", "1b", 0.5, 0.5, 0.5]], "relaxed_in": "r²SCAN", "before_relaxation": {"source": "a measured one from the Crystallography Open Database", "space_group": "Pm-3m", "cell": {"a": 3.16}, "sites": [["Mg", "1a", 0, 0, 0], ["Pd", "1b", 0.5, 0.5, 0.5]]}}, "values": {"formation_energy_eV_per_atom": -0.717, "energy_above_hull_meV_per_atom": 0, "cohesive_energy_eV_per_atom": 3.62, "band_gap_eV": 0.0, "states_at_fermi_level_per_eV_per_atom": 0.4, "unenhanced_sommerfeld_coefficient_mJ_per_K2_per_mol_of_atoms": 0.94, "density_g_per_cm3": 6.91, "volume_Å3_per_atom": 15.7, "magnetic_order": "none", "dimensions_of_bonding": 3, "is_polar": false, "nearest_neighbours_Å": {"Mg–Pd": 2.73}, "neighbours": {"Mg": "8 Pd at 2.73 Å and 6 Mg at 3.15 Å", "Pd": "8 Mg at 2.73 Å and 6 Pd at 3.15 Å"}, "lowest_mixture_of_other_formulas": [{"formula": "Mg4Pd3", "space_group": "R-3", "share_of_atoms": 0.5, "formation_energy_eV_per_atom": -0.617, "structure_is_from": "Alexandria"}, {"formula": "Mg3Pd4", "space_group": "R-3", "share_of_atoms": 0.5, "formation_energy_eV_per_atom": -0.663, "structure_is_from": "Alexandria"}], "energy_above_that_mixture_meV_per_atom": -78}, "measured": ["Measured at an unlisted temperature: a = 3.160 Å (Ferro, Journal of the Less-Common Metals 1, 424, 1959; COD 1538006). The relaxed volume is 0.5% smaller.", "Measured: volume 15.19 Å³/atom (diffraction).", "Measured: volume 15.78 Å³/atom (diffraction)."], "notes_on_the_results": {"notes": ["In a separate calculation of its elastic constants at 0 K, a strain lowered the structure's energy, so it came out mechanically unstable. These values are for it undistorted.", "The formation energy is relative to hcp Mg and fcc Pd (ferromagnetic in r²SCAN, unlike the real metal; the moments lower it by about 10 meV per atom).", "Learned potentials relaxed some other structures of this formula and put them higher, and DFT didn't calculate them. The nearest is in space group P2_13, and is estimated to lie about 100 meV per atom higher.", "The relaxed crystal is itself among the listed phases, one from the Materials Project, and the Materials Project or the COD lists a sample in its space group.", "No lower state came from starting with parallel spins."]}, "run_times": {"relaxation_and_ground_state": ["r²SCAN single point, 4 runs (2 atoms): from 1 s (13×13×13 k-mesh, light settings) to 6 s (13×13×13 k-mesh, spin-polarised, light settings) on 4 vCPUs, summing to 13 s.", "r²SCAN relaxation, 2 runs (2 atoms): 3 s (2,916 k-points, 3 steps) and 10 s (6,912 k-points, 4 steps) on 4 vCPUs.", "r²SCAN single point with band energies (2 atoms, 1,372 k-points, bands at 231 k-points): 4 s on 4 vCPUs (Intel Xeon).", "Together these used 2.0 vCPU-minutes."]}}